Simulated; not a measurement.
{"formula": "SrRh2Ga2B", "space_group": "P4/mmm", "property": "relaxed structure and formation energy", "method": {"name": "r²SCAN", "program": "dft", "known_error": "On alloys and other crystals with few anions or none in our tests, it missed measured formation enthalpies by 0.05 eV per atom and volumes by 1.5% on average. Its competing phases and elements may have used any of our builds. Put on one zero, their energies agreed within 0.13 meV per atom in nine of ten, but about one magnetic run in fifty ended in another state."}, "notes": ["A learned potential took the relaxation's first steps, and DFT finished it. No distortion of lower symmetry was looked for, except any that an order of spins or orbitals brings, so the crystal may be unstable against one.", "The hull is built from a list of measured and predicted phases of these elements, in the same method. Most of those were relaxed by a learned potential and then loosely by DFT, which in a few left the potential's cell as it was.", "In our tests the cohesive energies of 22 transition metals missed by 0.4 eV per atom on average, and a compound carries its elements' errors in proportion.", "The states at the Fermi level are averaged over about 0.1 eV.", "Our list of phases has no other structure of this formula, so none was compared."], "caution": "Some of these results are doubtful; see the notes after them.", "values": {"formation_energy_eV_per_atom": -0.618, "energy_above_hull_meV_per_atom": 99, "cohesive_energy_eV_per_atom": 4.71, "band_gap_eV": 0.0, "states_at_fermi_level_per_eV_per_atom": 0.51, "unenhanced_sommerfeld_coefficient_mJ_per_K2_per_mol_of_atoms": 1.21, "density_g_per_cm3": 7.3, "volume_Å3_per_atom": 16.83, "magnetic_order": "ferromagnetic", "kind_of_order_is_decided_in_this_method": false, "net_moment_μB_per_formula_unit": 0.33, "dimensions_of_bonding": 3, "is_polar": false, "nearest_neighbours_Å": {"Rh–B": 2.08, "Rh–Ga": 2.6, "Sr–B": 2.91}, "neighbours": {"Sr": "2 B at 2.91 Å (180° apart), 8 Ga at 3.24 Å and 8 Rh at 3.58 Å", "Rh": "2 B at 2.08 Å (180° apart), 4 Ga at 2.60 Å, 4 Rh at 2.95 Å and 4 Sr at 3.58 Å", "Ga": "4 Rh at 2.60 Å, 1 Ga at 2.71 Å and 4 Sr at 3.24 Å [1 more Ga at 3.11 Å]", "B": "4 Rh at 2.08 Å and 2 Sr at 2.91 Å [BRh₄Sr₂ octahedron]"}, "lowest_mixture_of_other_formulas": [{"formula": "SrRh2Ga2", "space_group": "Fddd", "share_of_atoms": 0.694, "formation_energy_eV_per_atom": -0.768, "structure_is_from": "the Materials Project"}, {"formula": "SrB6", "space_group": "Pm-3m", "share_of_atoms": 0.194, "formation_energy_eV_per_atom": -0.527, "structure_is_from": "the Materials Project"}, {"formula": "RhGa", "space_group": "Pm-3m", "share_of_atoms": 0.111, "formation_energy_eV_per_atom": -0.727, "structure_is_from": "the Materials Project"}], "energy_above_that_mixture_meV_per_atom": 99}, "structure": {"cell": {"a": 4.165, "c": 5.819}, "sites": [["Sr", "1a", 0, 0, 0], ["Rh", "2e", 0, 0.5, 0.5], ["Ga", "2h", 0.5, 0.5, 0.2326], ["B", "1b", 0, 0, 0.5]], "relaxed_in": "r²SCAN", "before_relaxation": {"source": "a calculated one from the Alexandria database", "space_group": "P4/mmm", "cell": {"a": 4.198, "c": 5.848}, "sites": [["Sr", "1a", 0, 0, 0], ["Rh", "2e", 0, 0.5, 0.5], ["Ga", "2h", 0.5, 0.5, 0.2299], ["B", "1b", 0, 0, 0.5]]}}, "notes_on_the_results": {"notes": ["The formation energy is relative to fcc Sr (ferromagnetic in r²SCAN, unlike the real metal; the moments lower that metal by about 8 meV per Sr atom), fcc Rh, α-Ga and α-rhombohedral B.", "The magnetic order is undecided, since the lowest states are too close to rank with confidence. DFT often gives a metal weak moments that the real one lacks, so this one's may not be real."]}, "run_times": {"relaxation_and_ground_state": ["The learned potential PET-MAD, first guess at the structure, which DFT may not use (6 atoms): 13 s on 4 vCPUs (AMD EPYC).", "r²SCAN single point, 11 runs: from 5 s (6 atoms, 288 k-points, spin-polarised, light settings) to 27 s (6 atoms, 864 k-points, spin-polarised) on 4 vCPUs, summing to 2.4 min.", "r²SCAN relaxation, 2 runs (6 atoms, spin-polarised): 14 s (392 k-points, 5 steps) and 24 s (864 k-points, 4 steps) on 16 vCPUs (Intel Xeon).", "r²SCAN single point with band energies (6 atoms, 864 k-points, bands at 207 k-points, spin-polarised): 10 s on 16 vCPUs (Intel Xeon).", "Together these used 23 vCPU-minutes."]}}